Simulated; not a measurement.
{"formula": "Sr5Sn2As", "space_group": "I4/mcm", "property": "relaxed structure and formation energy", "method": {"name": "r²SCAN", "program": "dft", "known_error": "On alloys and other crystals with few anions or none in our tests, it missed measured formation enthalpies by 0.05 eV per atom and volumes by 1.5% on average. Its competing phases and elements may have used any of our builds. Put on one zero, their energies agreed within 0.13 meV per atom in nine of ten, but about one magnetic run in fifty ended in another state."}, "notes": ["A learned potential took the relaxation's first steps, and DFT finished it. No distortion of lower symmetry was looked for, except any that an order of spins or orbitals brings, so the crystal may be unstable against one.", "The values with spin–orbit coupling rest on a further run, with no atom moved and the spins started along c. All the others leave it out.", "A label such as Sr1 counts that element's sites, in the structure's order.", "Our list of phases has no other structure of this formula, so none was compared.", "Its gap is called direct or indirect in the zone of the magnetic cell, which is twice as large as the crystal's primitive cell and folds its bands.", "r²SCAN can choose the wrong magnetic order, or give one to a crystal that really has none."], "values": {"formation_energy_eV_per_atom": -0.866, "energy_above_hull_meV_per_atom": 78, "cohesive_energy_eV_per_atom": 3.16, "band_gap_eV": 0.47, "gap_is_direct": false, "least_direct_gap_eV": 0.57, "density_g_per_cm3": 4.39, "volume_Å3_per_atom": 35.45, "magnetic_order": "antiferromagnetic", "kind_of_order_is_decided_in_this_method": true, "net_moment_μB_per_formula_unit": 0.0, "formation_energy_with_spin_orbit_eV_per_atom": -0.867, "band_gap_with_spin_orbit_eV": 0.47, "dimensions_of_bonding": 3, "is_polar": false, "nearest_neighbours_Å": {"Sn–Sn": 2.94, "Sr–Sn": 3.38, "Sr–As": 3.53}, "neighbours": {"Sr1": "4 Sn at 3.38 Å, 8 Sr at 3.91 Å and 2 As at 3.92 Å", "Sr2": "3 Sn (1 at 3.39 and 2 at 3.44 Å), 2 As at 3.53 Å and 10 Sr at 3.71 to 4.45 Å", "Sn": "1 Sn at 2.94 Å and 8 Sr (2 at 3.38, 2 at 3.39 and 4 at 3.44 Å)", "As": "10 Sr (8 at 3.53 and 2 at 3.92 Å)"}, "lowest_mixture_of_other_formulas": [{"formula": "Sr2Sn", "space_group": "Pnma", "share_of_atoms": 0.562, "formation_energy_eV_per_atom": -0.753, "structure_is_from": "the Materials Project"}, {"formula": "Sr3As2", "space_group": "Pnma", "share_of_atoms": 0.312, "formation_energy_eV_per_atom": -1.347, "structure_is_by_analogy": true}, {"formula": "SrSn", "space_group": "Cmcm", "share_of_atoms": 0.125, "formation_energy_eV_per_atom": -0.795, "structure_is_from": "the Materials Project"}], "energy_above_that_mixture_meV_per_atom": 78}, "structure": {"cell": {"a": 8.507, "c": 15.674}, "sites": [["Sr", "4c", 0, 0, 0], ["Sr", "16l", 0.1722, 0.6722, 0.1478], ["Sn", "8h", 0.3779, 0.8779, 0], ["As", "4a", 0, 0, 0.25]], "relaxed_in": "r²SCAN", "before_relaxation": {"source": "a guess, made by putting other elements into a known structure and scaling its cell", "space_group": "I4/mcm", "cell": {"a": 8.472, "c": 15.732}, "sites": [["Sr", "4c", 0, 0, 0], ["Sr", "16l", 0.1692, 0.6692, 0.1437], ["Sn", "8h", 0.3768, 0.8768, 0], ["As", "4a", 0, 0, 0.25]]}}, "notes_on_the_results": {"notes": ["The hull is built from a list of measured and predicted phases of these elements, in the same method. Most of those were relaxed by a learned potential and then loosely by DFT, which in a few left the potential's cell as it was. Unlike the crystal, the competing phases and elements weren't searched for opposed orders of spins that no one atom holds, which could lower some of them.", "The formation energy is relative to fcc Sr (ferromagnetic in r²SCAN, unlike the real metal; the moments lower that metal by about 8 meV per Sr atom), grey Sn and black As (not its usual form).", "Each spin is spread over several atoms or lies between them. The spin density's absolute value adds up to 0.90 μB per formula unit, and the moments within atomic spheres, without their signs, to 0.21. The state that counts as parallel spins has a net moment of 0.95 μB per formula unit."]}, "run_times": {"relaxation_and_ground_state": ["The learned potential PET-MAD, first guess at the structure, which DFT may not use (16 atoms): 13 s on 4 vCPUs (Intel Xeon).", "r²SCAN single point, 2 runs (16 atoms): 12 s (75 k-points, light settings) and 15 s (16 k-points, spin-polarised) on 4 vCPUs (AMD EPYC).", "r²SCAN single point, 7 runs (16 atoms, 75 k-points, spin-polarised, light settings): 6 to 24 s each on 16 vCPUs, summing to 1.9 min.", "r²SCAN relaxation, 4 runs (16 atoms): from 12 s (75 k-points, 6 steps) to 22 s (200 k-points, spin-polarised, 2 steps) on 16 vCPUs, summing to 74 s.", "r²SCAN single point, 17 runs (spin-polarised): from 17 s (16 atoms, 32 k-points, light settings) to 6.0 min (32 atoms, 100 k-points) on 4 vCPUs (Intel Xeon), summing to 30 min.", "r²SCAN relaxation (32 atoms, 100 k-points, spin-polarised, 3 steps): 2.0 min on 16 vCPUs (Intel Xeon).", "r²SCAN single point with band energies (32 atoms, 100 k-points, bands at 30 k-points, spin-polarised): 92 s on 16 vCPUs (Intel Xeon).", "r²SCAN single point with band energies, 3 runs (32 atoms, spin-polarised): from 2.6 min (18 k-points, bands at 11 k-points) to 5.0 min (100 k-points, bands at 12 k-points) on 4 vCPUs (Intel Xeon), summing to 11 min.", "r²SCAN+SOC single point with band energies (32 atoms, 18 k-points, bands at 11 k-points): 14 min on 16 vCPUs (Intel Xeon).", "Together these used 8.2 vCPU-hours."]}}